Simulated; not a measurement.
{"formula": "Mg2CdZnO4", "space_group": "I-42m", "property": "second-order optical susceptibility", "method": {"name": "r²SCAN perturbation theory to third order, for the electrons at low frequency with the ions held", "program": "The DFT code, with our own scripts for the figures over directions", "known_error": "In our tests on 17 crystals with gaps over 1.5 eV in r²SCAN, a main entry was typically 15% from the one measured with infrared light and at worst 3 times it, in NaNO₂, and small entries were far rougher."}, "notes": ["The response has local fields but no excitons, and keeps r²SCAN's own gap, which is about 1.9 eV on its k-mesh, though a mesh can miss the band edges.", "d is half of χ⁽²⁾, in Voigt's notation with x, y and z along a, b and c. Symmetry, and Kleinman's at low frequency, gives the entries that aren't listed, and all change sign in the inverted crystal.", "A powder's d is Kurtz and Perry's root mean square over orientations, which ignores phase matching. The largest d is a size, without its sign.", "A direction in square brackets is a lattice vector's.", "r²SCAN can make the gap of an oxide of Zn far too narrow and the electrons' response too large, as in our tests it made ZnO's d₃₃ three times what Zu et al. (arXiv:2304.14532) measured.", "The remaining notes are on the crystal's structure and ground state.", "The gap of an oxide of Zn, Cd, In or tetravalent Sn in r²SCAN is often half the real one."], "structure": {"cell": {"a": 4.707, "c": 9.241}, "sites": [["Mg", "4d", 0, 0.5, 0.25], ["Cd", "2a", 0, 0, 0], ["Zn", "2b", 0, 0, 0.5], ["O", "8i", 0.2304, 0.2304, 0.3649]], "relaxed_in": "r²SCAN", "starting_structure": "a calculated one from the Alexandria database"}, "values": {"powder_d_pm_per_V": 4.63, "largest_d_with_pump_and_harmonic_polarised_alike_pm_per_V": 6.33, "light_polarised_for_that_d": "along [221]", "d_pm_per_V": {"d14": 5.48}, "refractive_indices_for_light_polarised": {"across c": 1.928, "along c": 1.902}, "miller_ratio_pm_per_V": 0.239}, "ground_state": {"method": "r²SCAN", "program": "dft", "energy_above_hull_meV_per_atom": 99, "magnetic_order": "none"}, "notes_on_the_results": {"notes": ["Miller's ratio is the powder's d over the cube of the mean linear susceptibility. The run bounds its own numerical error at 0.01 pm/V in an entry of d."]}, "run_times": {"this_property": ["r²SCAN DFPT Raman tensors and χ⁽²⁾ with their ground state (8 atoms, 5×5×5 k-mesh, 7×7×7 k-mesh for the density and further k-points of its own for the field's response): 51 s on 16 vCPUs (AMD EPYC)."]}}